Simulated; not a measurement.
{"film": "amorphous In–Nb oxide (In:Nb = 5:1)", "defect": "one added H", "method": "Plane-wave PAW DFT in our DFT code, at the one k-point (¼, ¼, ¼) and at the film's own fixed lattice. r²SCAN found the structures, with the middle of a smooth cutoff at 330 eV in the searches and then at 540 eV. HSE06, DD-PBE0 and HISS are single points at those structures, at 510 eV. DD-PBE0 has 1/ε∞ = 0.242 of exact exchange, by the film's calculated ε∞, and HISS is a double range-separated hybrid. An even number of electrons was relaxed without spin, and then tested for a lower magnetic state in r²SCAN, but in the hybrids' single points only at saddles with a narrow gap, and where Nb has about a fifth or more of r²SCAN's highest filled level. \"HSE06, relaxed\" is no single point, but has each structure converged again in HSE06. At each charge DFT relaxed starting structures about the site, and for a full shell that stayed there a learned potential proposed more. The lowest form at the site was taken, which needn't be the lowest in the cell. Where hops were searched, it then settled, step by step, into any lower minimum that it reaches with its electrons kept, either over less than 0.2 eV or, if that minimum is no hop away, by a way no higher than its lowest hop. Values are for the settled form unless they say otherwise. No search was made for single electrons on one or two Nb ions, which r²SCAN may not hold. H was searched throughout one sphere, of radius 3.5 Å about an O, so its forms lie at different places. At +1 it's a hydroxyl. At −1 it was searched as H⁻ on metal, and separately as a hydroxyl beside two electrons that metals trap within 4.2 Å of the H, and a level takes the lower of those in each method unless it says otherwise. That second search mostly began by drawing two metals together as the O between them made way, or by making room for a lone pair on any Sn, Sb or Ge. It had no learned potential, hops or settling, so how fast its form arises is unknown, and charge 0 wasn't started from it. A formation energy has the Fermi level at the conduction edge, counts O from ½O₂ and H from ½H₂ at rest, and has Kumagai and Oba's correction for a charge's images. A level (q/q′) is the Fermi level at which those charges tie. Levels are counted from the same method's conduction edge in the perfect cell, with its atoms at rest, so a negative one is in the gap and a positive one in the band. A hop moves an O or H by over 1.5 Å to another site, or changes what an H is bonded to. It keeps any trapped electrons at every minimum and saddle on its way, and in r²SCAN has a barrier back of at least 0.15 eV. Its barrier is r²SCAN's highest saddle over the start, with no zero-point energy or correction for images. Where it has several, those within 0.1 eV of that one were tested too, and some lower ones, as where its prefactor is large. Its rate adds the waiting time over any of them that lengthens the wait by a quarter or more in some method. An untested one may still be the slowest. A rate is along that one way, and counts no time in any minimum but the start. A hop's end may fall further. A single hop may be undone, so these aren't the activation energies of diffusion. Rates are from harmonic transition-state theory with quantum modes and no thermal expansion, times Skodje and Truhlar's tunnelling factor for a parabolic barrier. A prefactor is one saddle's rate divided by exp(−barrier/kT), so it includes the zero-point energy, which the barrier leaves out. Every method's rate has r²SCAN's prefactor, in which any other mode within 15 cm⁻¹ of zero counts as 15. A site that has no such form, as one that traps nothing, has no value. A hop is a site's lowest of its sort in r²SCAN, even where the defect would sooner ionise. A site has no value where none of that sort was converged, and may have none where its search suggests a lower one, so those that have one needn't be typical. Nor has it one in a method in which the hop is shallow, with a filled level at its start or a counted saddle over the conduction edge or within 0.3 eV of it. Two sites of a cell that give the same values, as where they lead to one form, count once. Each quantity is over the sites that have it in all the methods shown, and a method that lacks over a fifth of its sites isn't shown. Sites are grouped by the metals about the vacant site, the hydroxyl's O or the hydride, and for a level about the O that was taken out.", "film's_making": "The film is modelled by 6 cubic and periodic cells of 160 atoms, with no surface and no hydrogen of their own. They're fully oxidised (In at +3, Nb at +5), so no cation dopes them, and they have no carriers. A learned potential cooled each from a melt, at 30 K/ps from 1,900 to 700 K, at no pressure. Its cations began mixed at random, and cells so small can't show whether they would separate. r²SCAN relaxed the cells to zero pressure, though a cube keeps a shear stress, mostly of 1 to 2 GPa, and aged them: it put a vacancy (neutral, and +2) or a proton at each O, or a hydride beside each metal atom, relaxed, undid that and relaxed again, and kept forms that were over 0.04 eV lower with no O–O or metal–metal bond. A wider search can still find lower ones. A sputtered or ALD film isn't made so, and its structure may differ.", "known_errors": {"levels": "A random sample of defects was repeated, across some tens of amorphous oxides of In or Sn with various other cations. At the same structures, 34 r²SCAN levels differed in VASP by 0.03 eV, and 70 formation energies by 0.05 (root mean squares; 2 and 4% of the gap). From each method's conduction edge, 136 levels lay on average 0.53 eV higher in r²SCAN than in the RPA with G₀W₀'s edge, and 0.38 higher in HSE06 (20 and 14% of G₀W₀'s gap). DD-PBE0's and HISS's differed from the RPA's by 2 and 4% of it (root mean squares), though their gaps are 19 and 23% wider. None of those was a one-electron level, or that of a hydroxyl's own search. At 16 sites in ten oxides with other cations than In, Ga and Zn, about 50% more starts were added to r²SCAN's search for a hydroxyl at −1. Fourteen kept their energy within 0.05 eV. One came out 0.09 eV higher, and one 0.74 lower, which lowers its level by about a third of r²SCAN's gap. The following tests are of the same methods in amorphous In–Ga–Zn oxides. At 34 sites r²SCAN's search was repeated with twice the effort and another seed. Of their 60 forms, 49 kept their energy within 0.05 eV. Seven came out lower, by up to 0.4 eV (about 30% of r²SCAN's gap), and four higher, by up to 0.75. Forms in five compositions were relaxed again in cells eight times as large, in r²SCAN at the lower cutoff and with no new search. Some bare vacancies then gave their electrons to the band, and fell by 0.4 to 1.5 eV (30% of r²SCAN's gap or more), so the small cell can hold forms that a film wouldn't. They were all three neutral ones whose filled level lay within 0.3 eV of the conduction edge, three of 13 from there to 0.7, and seven of nine at +1 within 0.6, but none of 13 deeper forms. With electrons kept at the defect, 39 levels moved by 0.05 eV (root mean square; 4% of that gap), and 81 formation energies by 0.06, but 20 others, in which more than five atoms move over 0.5 Å, by 0.18 (15%). Those tests were made before the hydroxyl was searched at −1. With about twice the starts its energy stayed within 0.05 eV at 17 of 24 sites, fell at six, by up to 0.3 eV (about 25% of r²SCAN's gap), and rose at one, by 0.4. A site then also starts from the whole cell's other minima, which lowered about one in eight, by a median of 0.3 eV and up to 1.2. Others may be missed by as much. In cells eight times as large, 20 forms with two electrons trapped beside one H were relaxed again too. Five of the nine whose filled level lay over r²SCAN's conduction edge or within 0.3 eV of it gave them to the band, but none of 11 deeper ones. With their electrons kept, their levels moved by 0.05 eV (root mean square; 3% of r²SCAN's gap). With the hydroxyl, 13 r²SCAN levels differed in VASP by 0.02 eV (2% of the gap), and 11 lay on average 0.57 eV over the RPA's, HSE06's 0.36 over, DD-PBE0's 0.04 under and HISS's 0.06 over (19, 12, 1 and 2% of G₀W₀'s gap). The correction for images puts its whole charge at the H, which by a model of two point charges lowers its level by about 0.02 eV.", "hops": "A random sample of defects was repeated, across some tens of amorphous oxides of In or Sn with various other cations. At the same structures, 55 r²SCAN barriers differed in VASP by 0.04 eV (root mean square; 5% of their mean). Against the RPA at the same structures, 227 barriers differed by 14% of their mean in r²SCAN, 8% in HSE06, 7% in DD-PBE0 and 18% in HISS (root mean squares). On average r²SCAN's were 7% lower, and HISS's 7% higher. The following tests are of the same methods in amorphous In–Ga–Zn oxides, and not in this film. At 34 sites r²SCAN's search was repeated with twice the effort and another seed. Of their 50 lowest barriers, 37 stayed within 0.05 eV. The rest moved by a median of 24%, and three several-fold, mostly as the defect began in another form. At the full cutoff and with opposite finite differences, 12 hops' r²SCAN prefactors moved by 0.08 of a decade (root mean square; 20%), but the harmonic approximation itself wasn't tested. Converged again in cells eight times as large, in r²SCAN at the lower cutoff, 61 barriers moved by 0.10 eV (root mean square; 12% of their mean), and most where the defect rearranges the film widely. Nine more had saddles whose filled level lay over r²SCAN's conduction edge or within 0.3 eV of it, and at least four of those ionised. Even with their electrons kept at the defect, the nine fell by 25% on average (17% in HSE06 at those structures), and two by over 75%. "}, "lab_check": {"levels": "Nothing that this method gives for defects in this film has been checked against measurements. Against six measured amorphous oxides with Sn or Mg, HSE06's gaps were on average 31% too narrow, and HISS's and DD-PBE0's 12 and 15% off (root mean squares). What follows is of the same method in oxides of In, Ga and Zn alone. We found no measured thermodynamic level or formation energy of this defect in an amorphous film, so those and their trends with composition are unchecked. r²SCAN and HSE06 make H a shallow donor in crystalline ZnO, In₂O₃ and β-Ga₂O₃, as H or muonium is observed to be, while DD-PBE0 and HISS put its (+1/−1) level 0.3 eV under β-Ga₂O₃'s conduction edge. In dense amorphous InGaZnO₄ each method makes the lowest H⁺ stabler than the lowest H⁻ up to the conduction edge, in all eight cells, and in HSE06 no neutral atom was stable at any of 58 sites, as measured carriers and muons imply. A hydroxyl beside two trapped electrons, which was searched after that check, is stabler than the cell's lowest H⁺ at the edge in one of them in DD-PBE0 and HISS, and in none in r²SCAN or HSE06. With no bar set, H⁻'s filled level there (at the 50 or so sites where it stood out from the valence band) was on average 27% shallower in HSE06 than a measured state that grows with H but may be OH's, and 3 to 6% deeper in HISS and DD-PBE0. Five of hydrogen's harmonic wavenumbers in crystalline ZnO and In₂O₃ were 5.3% from measured ones in r²SCAN (root mean square, with the stretches' anharmonicity taken out), which just misses our bar of 5%. HSE06's gap of amorphous InGaZnO₄ is 21% under measured ones, and DD-PBE0's and HISS's are 8 to 9% over.", "hops": "Nothing that this method gives for defects in this film has been checked against measurements. Against six measured amorphous oxides with Sn or Mg, HSE06's gaps were on average 31% too narrow, and HISS's and DD-PBE0's 12 and 15% off (root mean squares). What follows is of the same method in oxides of In, Ga and Zn alone. We found no measurement of single hops in a film, or of H⁻'s, so only H⁺'s long-range diffusion was tested. For H⁺ in crystalline In₂O₃, HSE06's diffusivity at 450 °C was 6 times the measured one, within our bar of 30 times, but its activation energy was 44% (0.21 eV) too high, which misses our bar of 25%. In amorphous InGaZnO₄, HSE06's diffusivity (a geometric mean of eight cells) was off from four measured ones by a factor of 12 (from the logarithms' root mean square), within the bar of 30, being about 12 times too low at 100 °C and 19 times too high at 400. Its activation energy was 54% (0.44 eV) over the slope through those four, which misses the bar of 25%, and the other methods' were 46 to 68% over. The search was widened after the first comparison, in which HSE06 had a factor of 14 and 61%. The four are from one study, by way of a later paper's figure, of films rich in H whose ratio we took to be 1:1:1, and don't lie on one line: deuterium's slope up to 200 °C is 0.89 eV, and H's from 300 °C is 1.29. In crystalline ZnO, where we set no bar as measured slopes disagree, HSE06's diffusivity at 300 °C was about 85 times two measured ones, which traps may lower. Models of films' anneals and transistors' drift that were built on like calculations have missed their tests against measurements."}, "density_g/cm³": 6.45, "sites": "12 in 6 cells, each chosen at random, apart from its cell's others", "mean_gap_eV": {"r²SCAN": 1.73, "HSE06": 2.71, "DD-PBE0": 3.34, "HISS": 3.61, "HSE06, relaxed": 2.78}, "sites_that_trap_no_further_electrons_in_r²SCAN,_which_alone_searched_them": 0, "other_sites_by_their_stable_charge_at_the_conduction_edge,_before_any_hop": {"r²SCAN": {"+1": 12}, "HSE06": {"+1": 12}, "DD-PBE0": {"+1": 9, "−1": 3}, "HISS": {"+1": 10, "−1": 2}, "HSE06, relaxed": {"+1": 12}}, "sites_whose_lowest_way_out_found_in_r²SCAN_is_to_ionise,_by_charge": {"−1": 4}, "the level (+1/−1) from the conduction edge, in eV": {"sites": 12, "mean": {"r²SCAN": 0.64, "HSE06": 0.45, "DD-PBE0": 0.16, "HISS": 0.17, "HSE06, relaxed": 0.42}, "standard_deviation": {"r²SCAN": 0.21, "HSE06": 0.22, "DD-PBE0": 0.22, "HISS": 0.25, "HSE06, relaxed": 0.23}, "least": {"r²SCAN": 0.3, "HSE06": 0.05, "DD-PBE0": -0.25, "HISS": -0.34, "HSE06, relaxed": 0.01}, "most": {"r²SCAN": 0.97, "HSE06": 0.77, "DD-PBE0": 0.48, "HISS": 0.56, "HSE06, relaxed": 0.75}, "note": "At 3 of those 12 sites it rests on a form that is shallow in r²SCAN, with a filled level over the conduction edge or within 0.3 eV of it, and half or more of such forms ionised in a larger cell of an In–Ga–Zn oxide."}, "the level (+1/−1) from the conduction edge once each charge has made the most downhill of its lowest few hops, if any, in eV": {"sites": 11, "mean": {"r²SCAN": 0.62, "HSE06": 0.43, "DD-PBE0": 0.13, "HISS": 0.13, "HSE06, relaxed": 0.39}, "standard_deviation": {"r²SCAN": 0.21, "HSE06": 0.21, "DD-PBE0": 0.21, "HISS": 0.23, "HSE06, relaxed": 0.22}, "least": {"r²SCAN": 0.3, "HSE06": 0.05, "DD-PBE0": -0.25, "HISS": -0.34, "HSE06, relaxed": 0.01}, "most": {"r²SCAN": 0.97, "HSE06": 0.77, "DD-PBE0": 0.48, "HISS": 0.5, "HSE06, relaxed": 0.75}, "note": "At 2 of those 11 sites it rests on a form that is shallow in r²SCAN, with a filled level over the conduction edge or within 0.3 eV of it, and half or more of such forms ionised in a larger cell of an In–Ga–Zn oxide."}, "the formation energy at charge +1, in eV": {"sites": 12, "mean": {"r²SCAN": -0.79, "HSE06": -0.63, "DD-PBE0": -0.34, "HISS": -0.32, "HSE06, relaxed": -0.6}, "standard_deviation": {"r²SCAN": 0.2, "HSE06": 0.23, "DD-PBE0": 0.22, "HISS": 0.24, "HSE06, relaxed": 0.24}, "least": {"r²SCAN": -1.11, "HSE06": -0.97, "DD-PBE0": -0.67, "HISS": -0.65, "HSE06, relaxed": -0.94}, "most": {"r²SCAN": -0.53, "HSE06": -0.27, "DD-PBE0": 0.01, "HISS": 0.05, "HSE06, relaxed": -0.21}, "HSE06's_mean_by_the_metals": {"In2Nb": "-0.57 at 3 sites", "In3": "-0.72 at 6 sites", "InNb": "-0.51 at 3 sites"}}, "the formation energy at charge −1, in eV": {"sites": 12, "mean": {"r²SCAN": 0.49, "HSE06": 0.28, "DD-PBE0": -0.02, "HISS": 0.02, "HSE06, relaxed": 0.23}, "standard_deviation": {"r²SCAN": 0.36, "HSE06": 0.36, "DD-PBE0": 0.36, "HISS": 0.44, "HSE06, relaxed": 0.37}, "least": {"r²SCAN": -0.12, "HSE06": -0.42, "DD-PBE0": -0.71, "HISS": -0.89, "HSE06, relaxed": -0.46}, "most": {"r²SCAN": 0.99, "HSE06": 0.69, "DD-PBE0": 0.42, "HISS": 0.59, "HSE06, relaxed": 0.66}, "note": "At 3 of those 12 sites it rests on a form that is shallow in r²SCAN, with a filled level over the conduction edge or within 0.3 eV of it, and half or more of such forms ionised in a larger cell of an In–Ga–Zn oxide."}, "the highest filled Kohn–Sham level with over 8% on H, where that is near or over the valence edge, at charge −1, from the conduction edge, in eV": {"sites": 10, "mean": {"r²SCAN": -1.56, "HSE06": -2.38, "DD-PBE0": -3.01, "HISS": -3.18, "HSE06, relaxed": -2.41}, "standard_deviation": {"r²SCAN": 0.11, "HSE06": 0.12, "DD-PBE0": 0.12, "HISS": 0.13, "HSE06, relaxed": 0.13}, "least": {"r²SCAN": -1.67, "HSE06": -2.52, "DD-PBE0": -3.15, "HISS": -3.37, "HSE06, relaxed": -2.53}, "most": {"r²SCAN": -1.34, "HSE06": -2.11, "DD-PBE0": -2.75, "HISS": -2.93, "HSE06, relaxed": -2.11}, "note": "It leaves out any site whose level is buried in the valence band in one of these methods, and so may be too shallow."}, "the trapped electrons' Kohn–Sham level, where it's the highest filled one, at charge −1, from the conduction edge, in eV": {"sites": 12, "mean": {"r²SCAN": -0.68, "HSE06": -1.21, "DD-PBE0": -1.82, "HISS": -1.67, "HSE06, relaxed": -1.32}, "standard_deviation": {"r²SCAN": 0.36, "HSE06": 0.43, "DD-PBE0": 0.44, "HISS": 0.52, "HSE06, relaxed": 0.36}, "least": {"r²SCAN": -1.04, "HSE06": -1.62, "DD-PBE0": -2.24, "HISS": -2.17, "HSE06, relaxed": -1.77}, "most": {"r²SCAN": 0.03, "HSE06": -0.33, "DD-PBE0": -0.93, "HISS": -0.63, "HSE06, relaxed": -0.67}, "note": "It leaves out any site whose level is buried in the valence band in one of these methods, and so may be too shallow. At 3 of those 12 sites it rests on a form that is shallow in r²SCAN, with a filled level over the conduction edge or within 0.3 eV of it, and half or more of such forms ionised in a larger cell of an In–Ga–Zn oxide."}, "the level (+1/−1) from the conduction edge with H⁻ alone at −1, in eV": {"sites": 12, "mean": {"r²SCAN": 0.94, "HSE06": 0.8, "DD-PBE0": 0.5, "HISS": 0.46, "HSE06, relaxed": 0.77}, "standard_deviation": {"r²SCAN": 0.16, "HSE06": 0.19, "DD-PBE0": 0.19, "HISS": 0.21, "HSE06, relaxed": 0.19}, "least": {"r²SCAN": 0.66, "HSE06": 0.42, "DD-PBE0": 0.13, "HISS": -0.01, "HSE06, relaxed": 0.4}, "most": {"r²SCAN": 1.24, "HSE06": 1.14, "DD-PBE0": 0.85, "HISS": 0.8, "HSE06, relaxed": 1.11}}, "the formation energy at charge −1 with H⁻ alone, in eV": {"sites": 12, "mean": {"r²SCAN": 1.1, "HSE06": 0.97, "DD-PBE0": 0.67, "HISS": 0.61, "HSE06, relaxed": 0.94}, "standard_deviation": {"r²SCAN": 0.25, "HSE06": 0.25, "DD-PBE0": 0.25, "HISS": 0.27, "HSE06, relaxed": 0.25}, "least": {"r²SCAN": 0.55, "HSE06": 0.42, "DD-PBE0": 0.12, "HISS": 0.02, "HSE06, relaxed": 0.39}, "most": {"r²SCAN": 1.41, "HSE06": 1.32, "DD-PBE0": 1.02, "HISS": 1.01, "HSE06, relaxed": 1.28}}, "the energy at charge −1 of the hydroxyl beside trapped electrons, over H⁻'s, in eV": {"sites": 12, "mean": {"r²SCAN": -0.6, "HSE06": -0.69, "DD-PBE0": -0.69, "HISS": -0.58, "HSE06, relaxed": -0.7}, "standard_deviation": {"r²SCAN": 0.3, "HSE06": 0.36, "DD-PBE0": 0.36, "HISS": 0.47, "HSE06, relaxed": 0.36}, "least": {"r²SCAN": -1.25, "HSE06": -1.45, "DD-PBE0": -1.44, "HISS": -1.58, "HSE06, relaxed": -1.47}, "most": {"r²SCAN": -0.27, "HSE06": -0.19, "DD-PBE0": -0.21, "HISS": 0.18, "HSE06, relaxed": -0.22}, "note": "At 3 of those 12 sites it rests on a form that is shallow in r²SCAN, with a filled level over the conduction edge or within 0.3 eV of it, and half or more of such forms ionised in a larger cell of an In–Ga–Zn oxide."}, "the barrier of the lowest hop found at charge +1 (the proton moves to another O), in eV": {"sites": 12, "mean": {"r²SCAN": 0.65, "HSE06": 0.65, "DD-PBE0": 0.65, "HISS": 0.7, "HSE06, relaxed": 0.64}, "standard_deviation": {"r²SCAN": 0.27, "HSE06": 0.23, "DD-PBE0": 0.23, "HISS": 0.21, "HSE06, relaxed": 0.23}, "least": {"r²SCAN": 0.32, "HSE06": 0.36, "DD-PBE0": 0.36, "HISS": 0.43, "HSE06, relaxed": 0.34}, "most": {"r²SCAN": 1.16, "HSE06": 1.13, "DD-PBE0": 1.13, "HISS": 1.2, "HSE06, relaxed": 1.08}, "HSE06's_mean_by_the_metals": {"In2Nb": "0.46 at 3 sites", "In3": "0.69 at 6 sites", "InNb": "0.75 at 3 sites"}}, "log10 of the rate per second of the lowest hop found at charge +1 (the proton moves to another O), at 100 °C": {"sites": 12, "mean": {"r²SCAN": 5.3, "HSE06": 5.4, "DD-PBE0": 5.3, "HISS": 4.7, "HSE06, relaxed": 5.4}, "standard_deviation": {"r²SCAN": 4.5, "HSE06": 3.8, "DD-PBE0": 3.8, "HISS": 3.4, "HSE06, relaxed": 3.8}}, "log10 of the rate per second of the lowest hop found at charge +1 (the proton moves to another O), at 250 °C": {"sites": 12, "mean": {"r²SCAN": 7.4, "HSE06": 7.5, "DD-PBE0": 7.4, "HISS": 7.0, "HSE06, relaxed": 7.5}, "standard_deviation": {"r²SCAN": 3.2, "HSE06": 2.7, "DD-PBE0": 2.8, "HISS": 2.5, "HSE06, relaxed": 2.8}}, "log10 of the rate per second of the lowest hop found at charge +1 (the proton moves to another O), at 400 °C": {"sites": 12, "mean": {"r²SCAN": 8.6, "HSE06": 8.6, "DD-PBE0": 8.6, "HISS": 8.3, "HSE06, relaxed": 8.7}, "standard_deviation": {"r²SCAN": 2.5, "HSE06": 2.2, "DD-PBE0": 2.2, "HISS": 2.0, "HSE06, relaxed": 2.2}}, "the barrier of the lowest hop found at charge −1 (H moves among the metals), in eV": {"sites": 10, "mean": {"r²SCAN": 0.91, "HSE06": 0.96, "DD-PBE0": 0.96, "HISS": 1.04, "HSE06, relaxed": 0.96}, "standard_deviation": {"r²SCAN": 0.34, "HSE06": 0.38, "DD-PBE0": 0.37, "HISS": 0.43, "HSE06, relaxed": 0.37}, "least": {"r²SCAN": 0.27, "HSE06": 0.32, "DD-PBE0": 0.32, "HISS": 0.45, "HSE06, relaxed": 0.33}, "most": {"r²SCAN": 1.55, "HSE06": 1.64, "DD-PBE0": 1.64, "HISS": 1.82, "HSE06, relaxed": 1.64}, "note": "In r²SCAN the defect would probably ionise first at 3 of them."}, "log10 of the rate per second of the lowest hop found at charge −1 (H moves among the metals), at 100 °C": {"sites": 10, "mean": {"r²SCAN": 0.7, "HSE06": 0.1, "DD-PBE0": 0.2, "HISS": -1.0, "HSE06, relaxed": 0.1}, "standard_deviation": {"r²SCAN": 4.3, "HSE06": 4.7, "DD-PBE0": 4.7, "HISS": 5.4, "HSE06, relaxed": 4.7}}, "log10 of the rate per second of the lowest hop found at charge −1 (H moves among the metals), at 250 °C": {"sites": 10, "mean": {"r²SCAN": 4.2, "HSE06": 3.8, "DD-PBE0": 3.8, "HISS": 3.0, "HSE06, relaxed": 3.7}, "standard_deviation": {"r²SCAN": 3.0, "HSE06": 3.3, "DD-PBE0": 3.3, "HISS": 3.7, "HSE06, relaxed": 3.3}}, "log10 of the rate per second of the lowest hop found at charge −1 (H moves among the metals), at 400 °C": {"sites": 10, "mean": {"r²SCAN": 6.1, "HSE06": 5.8, "DD-PBE0": 5.8, "HISS": 5.2, "HSE06, relaxed": 5.8}, "standard_deviation": {"r²SCAN": 2.3, "HSE06": 2.5, "DD-PBE0": 2.5, "HISS": 2.9, "HSE06, relaxed": 2.5}}, "the barrier of the lowest hop found at charge −1 (from H on metal to a hydroxyl), in eV": {"sites": 4, "mean": {"r²SCAN": 0.97, "HSE06": 0.95, "DD-PBE0": 0.96, "HISS": 1.09, "HSE06, relaxed": 0.95}, "standard_deviation": {"r²SCAN": 0.39, "HSE06": 0.32, "DD-PBE0": 0.33, "HISS": 0.27, "HSE06, relaxed": 0.32}, "least": {"r²SCAN": 0.47, "HSE06": 0.54, "DD-PBE0": 0.54, "HISS": 0.74, "HSE06, relaxed": 0.53}, "most": {"r²SCAN": 1.39, "HSE06": 1.32, "DD-PBE0": 1.33, "HISS": 1.4, "HSE06, relaxed": 1.31}, "note": "In r²SCAN the defect would probably ionise first at 1 of them."}, "log10 of the rate per second of the lowest hop found at charge −1 (from H on metal to a hydroxyl), at 100 °C": {"sites": 4, "mean": {"r²SCAN": 1.3, "HSE06": 1.5, "DD-PBE0": 1.4, "HISS": -0.4, "HSE06, relaxed": 1.5}, "standard_deviation": {"r²SCAN": 5.0, "HSE06": 4.1, "DD-PBE0": 4.2, "HISS": 3.3, "HSE06, relaxed": 4.1}}, "log10 of the rate per second of the lowest hop found at charge −1 (from H on metal to a hydroxyl), at 250 °C": {"sites": 4, "mean": {"r²SCAN": 4.7, "HSE06": 4.9, "DD-PBE0": 4.8, "HISS": 3.5, "HSE06, relaxed": 4.9}, "standard_deviation": {"r²SCAN": 3.5, "HSE06": 2.8, "DD-PBE0": 2.8, "HISS": 2.2, "HSE06, relaxed": 2.8}}, "log10 of the rate per second of the lowest hop found at charge −1 (from H on metal to a hydroxyl), at 400 °C": {"sites": 4, "mean": {"r²SCAN": 6.7, "HSE06": 6.8, "DD-PBE0": 6.7, "HISS": 5.7, "HSE06, relaxed": 6.8}, "standard_deviation": {"r²SCAN": 2.6, "HSE06": 2.1, "DD-PBE0": 2.1, "HISS": 1.6, "HSE06, relaxed": 2.1}}}